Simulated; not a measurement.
{"film": "Ni", "face": "Ni(111)", "precursor": "Ni(dmap)2", "co_reactants": ["HCOOH"], "abbreviations": {"Hdmap": "1-dimethylamino-2-propanol, C5H13NO", "dmap": "1-dimethylamino-2-propoxide, C5H12NO"}, "about": "A calculated cycle of thermal atomic layer deposition (ALD), in growth on one face of the film itself, so it says nothing of nucleation on another material. Its values are calculated, and use a measurement only where they say so. The precursor and the process may never have been tried, and volatility wasn't calculated. * marks an adsorbed species, (g) a gas and (s) a solid. Formulas show which atoms are joined, and no multiple bonds.", "caveat": "In rev-vdW-DF2's tests of this slab with Cl, CO and an adatom, a finer k-mesh than the energies' moved an energy of adsorption by up to 0.01 eV (0.8%), a wider cell (where the site was the same) by 0.007 eV (0.4%), and more held layers by 0.01 eV (0.6%), where the percentages are of those energies' mean size. r²SCAN+rVV10 makes the clean slab a stronger magnet than rev-vdW-DF2 does (0.81 μB an atom against 0.65), and can stand apart on it: counted from CH₄ and H₂, it puts a C atom 0.48 eV higher, against at most 0.13 on the pure metals without spin.", "series": ["Thermal ALD on Ni(111) with HCOOH, in which the metal's precursor changes", "Thermal ALD on Ni(111) from Ni(dmap)2, in which the co-reactant changes", "Thermal ALD from Ni(dmap)2 and HCOOH, in which the film or its face changes"], "conditions": "Ni(dmap)2 at 10 Pa for 2 s, then HCOOH at 100 Pa for 10 s, each followed by 5 s in vacuum.", "method": {"slab": "The slab was cut from the crystal at rev-vdW-DF2's lattice (a = 3.497 Å), and is 6.1 Å thick, with its lowest 50% of atoms held. It's a magnet in rev-vdW-DF2, with up to 0.7 μB on an atom, and the learned potentials that proposed its structures take no spin.", "dft": "Plane-wave PAW DFT in our DFT code. Each adsorbed fragment and each step was calculated alone on a slab about 11 to 14 Å wide. Learned potentials proposed poses and paths, and rev-vdW-DF2 gave the structures and the adsorbates' harmonic vibrations. r²SCAN+rVV10, optB88-vdW and RPBE are single points on those. optB88-vdW is close kin to rev-vdW-DF2, so their agreement shows little. RPBE has no dispersion, and can leave a molecule unbound on those structures, which acts as a false barrier to its landing, so its kinetics means little for bulky precursors.", "network": "The steps were listed by rule: the loss of each ligand, the scissions of small fragments, chosen transfers of H and of ligands, and the ways to volatile products. A step outside that list may be faster. A metal complex or silane that any of our cycles doses is taken only in the pose in which it lands, even where a step makes it on the face. Some have a form that is lower by 0.2 to about 2 eV, so such a step can be far too slow. A larger ligand breaks down only by the one or two routes that a rough search with the learned potential PET-MAD found easiest, and takes H in one order. That choice matters: for one Ru precursor, adding other cycles' carbon fragments cut the growth 7 to 600 times, and the precursor's own deposition thousands of times.", "rates": "Harmonic transition-state theory, on the adsorbates' own modes less a saddle's lowest, with those under 50 cm⁻¹ raised to that, and ideal gases with their full entropy. There's no tunnelling, and equivalent paths count once. Diffusion and a molecule's landing in its adsorbed state are assumed to have no barrier. An atom joins or leaves a solid, with no barrier, as a bare adatom. On a flat face a lone one usually lies well above the solid, so the last ligand may leave more easily at a real step or island. A metal atom can also do so with one of the face's O, as at a kink, and in a further run with one halogen. Either can give etching, which may or may not be real. Where DFT's layers of a compound film's own elements, or of Al or Zn, gather into islands, atoms also pass straight between those and the solids, which can speed etching as well as growth, though a step's values are a lone adatom's. Other atoms first have to leave theirs.", "simulation": "Our own mean-field rate equations, with 15 sites a nm² and nothing fitted to measurements, ran from the clean face for up to 100 cycles. Residues can go on building up for thousands, so even a growth that isn't marked as still changing may later fall, or stop. By-products never return, one with a metal, Si or B but no C or H leaves no faster than its vapour pressure in that functional allows (where it isn't also a reactant, and the calculated solids and 100 Pa of O2 can make it up; RPBE's is often many powers of ten above the others', and can give false etching), and the face keeps its structure. In a cycle, residues stay on top and block the face, and a solid that their chemical potentials favour is only noted. The precursor was also run by itself, on the steps that all its cycles on this face share, and once more with its metal's carbides, nitrides, oxides and phosphides free to grow and one atomic layer of the film within reach. Any carbon of its own can also become graphite, with no barrier, in a third such run, and in no other. In those three its own O, and its N except on a nitride, are crowded as its other fragments are. No other solid has a surface of its own, so the model can miss the growth of an oxide that ends a real window. The cycles ended sooner only where they repeated exactly, or were very slow to integrate. Any others are marked as still changing if their deposit varied by over 5% plus 0.005 atoms a nm² in the last 30, unless they swing. A swing's mean can depend on the time steps. Bare foreign adatoms that are under 1e-20 a site name no solid, unless the face also holds islands of them, or bare carbon chains.", "crowding": "A fragment's binding weakens as in DFT's layers of it, or of one with the same two or more atoms other than H, and steeply beyond the densest, which a small cell can make too sharp for a large ligand. Any other, and NH3, is raised by the layer's spreading pressure times its van der Waals footprint, and if it's volatile by at most its binding. Any attraction in DFT's layers is left out, unless single atoms gather into islands. A gas with a calculated vapour pressure counts as volatile above 1e-4 Pa, a sharp switch that can itself start or stop the growth. Only this cycle's own layers lend their curves, so another cycle on this face may crowd the same fragment differently. A molecule that may lie on top of the layer takes almost no room, so one that evaporates slowly can pile up past a layer. A metal complex's saddle is raised as its reactants are, and any other by the mean of its two sides. There are no hydrogen bonds between unlike species, so NH3 and H2O are hindered too much. In 5678 of our rev-vdW-DF2 calculations of a fragment or a saddle in a layer of another, made after this rule was chosen, the mean rise was 0.52 eV, and 0.80 eV by this rule, whose mean error was 0.50 eV (77% of the rises' mean size). 40% of those layers were of O, CO, Cl or F, and 75% on pure metals. A full layer can jam, since a step's products need their whole size in it, which can give a false lack of growth. Growth can be very sensitive to those sizes: making one residue 7% smaller cut one cycle's a hundredfold, and giving fragments that differ only in H their own sizes, in place of one, moved some onsets by over 200 K, in several functionals alike. The model also assumes that H crowds only H, that bare metal atoms crowd only each other, that a co-reactant's own O, N, halogen, Si, B, Al or Zn species crowd only each other (but for O beside a halide or oxide precursor), and that all the rest crowd each other. In DFT's layers those groups do crowd each other. The assumption stands in for a real layer's defects and for reactions on top of it, so the groups' amounts can add up to more than a real face holds. One further run has a single group. Where a layer was calculated in two cells, and its lone fragment binds more strongly in the wider one than in the narrower, that gain is left out, as is any smaller repulsion."}, "checks_against_measurements": ["This model missed our pass mark against published processes (70% of each outcome right, and temperatures within 50 K, better than guessing their median and 75% in order). So did an earlier version, whose cases guided its changes. It ran at its own doses, on flat faces, and is fitted to no case, but wasn't built blind to any. Growth counted, self-limited or not, at any temperature that the paper tried, unless one foreign solid stayed favoured. The figures are rev-vdW-DF2's. Its new cases are too few for a pass. Of 6 processes that grew the metal, it grew it in 3, but all of those are just old cases with one more dose. In 6 that grew an oxide or a nitride, it grew no metal, but nothing else either. For 7 precursors, its temperatures of decomposition were a mean 219 K from the published ones (42% of the absolute temperature; +162 K with its sign), or 120 K (23%; +40 K) if their carbon can become graphite, against 85 K for guessing their median. Many of the published ones are only upper bounds, and one is disputed. On the old cases, which are no test of the changes, it grew the metal in 19 of the 24 that did (RPBE in 4, and rev-vdW-DF2 in 2 if every adsorbate crowds every other), and wrongly in 3 of the 11 that didn't. It was off by 78 K (16%; +58 K) in 18 lowest reported temperatures of growth, against 47 K for guessing, and by 267 K (50%; +255 K) in 8 of decomposition, or 126 K (24%; +37 K) with graphite, against 86 K. Temperatures outside 50 to 650 °C count as those ends, and without graphite 9 of the 15 precursors didn't decompose below 650 °C. Most of the processes that grew the metal burn the ligands of Ru, Rh or Ir, and none confirms the model's growth from a chloride, or of a silicide or an aluminide.", "The model also missed our pass mark on published processes for Co, Cu, Ni, Pt, W and four nitrides, with no silicide or aluminide among them. They were listed beforehand, but the model was then changed after runs on closely related cycles, and a few weren't calculated. In rev-vdW-DF2 it grew the metal in 13 of 15 that did (7 if every adsorbate crowds every other, and 4 in RPBE), though two of those were only a Cu precursor's own decomposition. The count stayed at 13 until more of nitrogen's steps were added, which made it 14, but that came after these results had been seen, so the gain is no test. It grew the metal in just 2 of 12 more that had been set aside as poorer tests. It grew a conducting nitride in 2 of 10 that did, and only from 450 °C. Of 28 that gave an oxide, another nitride or nothing, it wrongly grew the conductor in 11 (4 with that crowding), and nothing in 14. With O₂ or O₃ as the only co-reactant, all 12 processes of Co, Cu, Ni and W really gave oxides, but it gave the metal in 7. It was off by a mean 122 K (23% of the absolute temperature; +89 K with its sign) in 11 lowest reported temperatures of growth, most of all on the nitrides, against 79 K for guessing their median. In 11 temperatures of decomposition, many only bounds and none on Cu or Ni, it was off by 264 K (51%; +264 K), or 135 K (26%; +84 K) with graphite, against 66 K. Those figures count as 650 °C the 2 that didn't grow below that, and the 7 that didn't decompose (1 with graphite).", "Against the tabulated enthalpies of 26 whole reactions of 12 precursors (halides, carbonyls and RuO₄), for each molecule of precursor, the mean absolute error was 1.57 eV (47% of the mean size) in rev-vdW-DF2, 1.59 (47%) in r²SCAN+rVV10, 1.94 (57%) in optB88-vdW and 1.76 (52%) in RPBE. Every one was too far uphill in every method, so the methods' spread doesn't show this error. VASP repeated three of them in all but RPBE, and was a further 0.05 to 0.36 eV uphill (2% to 13% of the error). In rev-vdW-DF2, 93 differences between them of over 0.3 eV (5.1 on average) were 15% off, and 95% had the right sign. So rev-vdW-DF2 missed our pass mark (0.5 eV and 15%). For 3 that burn two precursors' ligands, the mean absolute error was 5.53 eV (8.9% of the mean size) in rev-vdW-DF2, 4.46 (7.1%) in r²SCAN+rVV10, 5.67 (9.1%) in optB88-vdW and 4.88 (7.8%) in RPBE. So rev-vdW-DF2 missed our pass mark (the same).", "Against 15 barriers of small molecules on Ru, Rh, Ir and NiAl, derived from measurements (three are those of functionals that match molecular beams, one of them RPBE), the mean absolute error was 0.41 eV (46% of the mean size) in rev-vdW-DF2, 0.50 (55%) in r²SCAN+rVV10, 0.35 (39%) in optB88-vdW and 0.16 (18%) in RPBE. On average rev-vdW-DF2 put the 7 from the gas 0.56 eV (77%) too low, the 5 splittings on the surface 0.29 eV (31%) too low and the 3 recombinations 0.28 eV (22%) too high. In rev-vdW-DF2, 29 differences between them of over 0.2 eV (0.87 on average) were 58% off, and 86% had the right sign. So rev-vdW-DF2 missed our pass mark (0.2 eV and 25%, with differences under 50% off and 85% right in sign). RPBE met it. Trends between faces are barely tested. No measured case had a halogen, a precursor or a large ligand, or was on Mo or a silicide.", "Against 9 binding energies of H, O and small molecules on Ru, Rh and Ir, derived from measurements, the mean absolute error was 0.33 eV (29% of the mean size) in rev-vdW-DF2, 0.49 (43%) in r²SCAN+rVV10, 0.33 (29%) in optB88-vdW and 0.29 (25%) in RPBE. In rev-vdW-DF2, all of them were too strong. RPBE's error is mostly that of NH₃ and two alkanes, which it binds too weakly or not at all. In rev-vdW-DF2, 7 differences between them of over 0.2 eV (0.61 on average) were 25% off, and 100% had the right sign. So rev-vdW-DF2 missed our pass mark (0.2 eV and 25%, with differences under 50% off and 85% right in sign). Trends between faces are barely tested. No measured case had a halogen, a precursor or a large ligand, or was on Mo or a compound."], "this_network": {"fragments": 78, "steps": {"with a saddle": 127, "with no saddle on their lowest proposed path": 3}, "layers": 18}, "how_steps_are_given": "Each functional's list is the reaction energy and the barrier (electronic, in eV), and log10 of the rate constant per second at 200, 300 and 400 °C. All are for the bare face, and count from reactants that lie apart, so crowding changes them. A rate is the constant times each reactant's coverage, and a landing's is for one site at its dose's pressure. The bonds and the prefactor are rev-vdW-DF2's, and the prefactor goes with the electronic barrier at 300 °C. The lists of fastest steps rank only scissions, chosen transfers and desorption, and not additions or most other reverse steps, which may be faster.", "cycle": {"simulation": "rev-vdW-DF2's at 325 °C", "outcome": "self-limited growth", "its last cycle's balance for each Ni atom, to two figures, without traces but with side reactions, which an endless supply of gas can make huge": "Ni(dmap)2(g) + 12000 HCOOH(g) → Ni(s) + 1.9 CH3N(CH3)CH2C(CH3)O(g) + 12000 CO2(g) + 0.12 HCN(g) + 24 CO(g) + 12000 H2(g) + 23 H2O(g)", "route": "One closed route along that cycle's net flows, for one unit of Ni. Others run beside it, so its net reaction needn't be the balance. On balance this route takes up no HCOOH.", "net": {"reaction": "Ni(dmap)2(g) → Ni(s) + 2 CH3N(CH3)CH2C(CH3)O(g) + H2(g)", "electronic energy, and free energy at 200, 300 and 400 °C with each gas at 1 bar, in eV": {"rev-vdW-DF2": [1.03, -1.21, -1.61, -2.01], "r²SCAN+rVV10": [1.39, -0.84, -1.24, -1.64], "optB88-vdW": [1.13, -1.11, -1.51, -1.9], "RPBE": [0.17, -2.07, -2.47, -2.86]}, "agreement": "The functionals agree on the sign at 300 °C, where they differ by up to 1.23 eV, or 72% of its mean size.", "by_other_methods": {"about": "Enthalpy at 298 K, partly from measurement. The gases and the solid's free atoms are in each method, in Gaussians, with rev-vdW-DF2's vibrations. The atoms condense by their elements' measured enthalpies of sublimation (CRC Handbook, 2000), and a compound forms from its elements in rev-vdW-DF2. It has no spin–orbit coupling, whose lowering of a heavy atom would put deposition further downhill. No rate or simulation uses it. Against the tabulated enthalpies of 12 reductions of gaseous halides and oxides by H₂, the mean absolute error was 0.46 eV (20% of the mean size) in ωB97M-V, 0.55 (23%) in ωB97M(2) and 0.35 (15%) in CCSD(T). So ωB97M-V missed our pass mark (0.5 eV and 15%). On the 26 reactions by which the slabs' methods were checked, the mean absolute error was 0.72 eV (21% of the mean size) in ωB97M-V, 0.85 (25%) in ωB97M(2) and 0.32 (9.4%) in CCSD(T). On the 3 that burn ligands, the mean absolute error was 1.68 eV (2.7% of the mean size) in ωB97M-V, 1.68 (2.7%) in ωB97M(2) and 0.32 (2.1%) in CCSD(T) (on the 1 that gave a value). No scored case had Rh or Ir. The double hybrid ωB97M(2) can break down on Ni and Co complexes: it gives 4.0 eV for Ni(CO)4 → Ni + 4 CO, over twice CCSD(T)'s 1.9. No scored case had Co.", "enthalpy_at_25_°C_eV": {"CCSD(T)": 1.46, "ωB97M-V": 0.66, "ωB97M(2)": 1.64}}}, "doses": [{"dose": "Ni(dmap)2", "sum": "Ni(dmap)2(g) → Ni(s) + 2 CH3N(CH3)CH2C(CH3)O(g) + H2(g)", "steps": [{"step": "Ni(dmap)2(g) → Ni(dmap)2*", "rev-vdW-DF2": [-2.28, 0.0, 3.7, 3.7, 3.6], "r²SCAN+rVV10": [-2.98, 0.0, 3.7, 3.7, 3.6], "optB88-vdW": [-2.53, 0.0, 3.7, 3.7, 3.6], "RPBE": [0.22, 0.22, -3.9, -3.4, -3.0]}, {"step": "Ni(dmap)2* → Ni(CH3N(CH3)CH2C(CH3)O)(dmap)* + H*", "rev-vdW-DF2": [0.79, 7.4, 8.6, 9.5], "r²SCAN+rVV10": [-0.34, 1.04, 4.7, 6.4, 7.7], "optB88-vdW": [-0.31, 0.86, 6.6, 8.0, 9.0], "RPBE": [0.09, 0.63, 9.1, 10.0, 10.7], "bonds_at_the_saddle": "C–H 1.68 Å", "log10_prefactor": 15.6}, {"step": "Ni(CH3N(CH3)CH2C(CH3)O)(dmap)* → Ni(dmap)* + CH3N(CH3)CH2C(CH3)O*", "note": "Its lowest proposed path had no saddle. Any further barrier is the height of a pose on that path over the lowest one.", "rev-vdW-DF2": [0.13, 0.61, 7.5, 8.7, 9.6], "r²SCAN+rVV10": [0.05, 0.53, 8.3, 9.4, 10.2], "optB88-vdW": [0.16, 0.57, 7.9, 9.0, 9.9], "RPBE": [-0.26, 0.49, 8.8, 9.8, 10.5], "log10_prefactor": 14.1}, {"step": "Ni(dmap)* → Ni(CH3N(CH3)CH2C(CH3)O)* + H*", "rev-vdW-DF2": [0.11, 0.9, 5.8, 7.2, 8.2], "r²SCAN+rVV10": [0.34, 1.04, 4.4, 6.0, 7.2], "optB88-vdW": [0.17, 0.95, 5.3, 6.8, 7.8], "RPBE": [0.05, 0.99, 4.9, 6.4, 7.5], "bonds_at_the_saddle": "C–H 1.62 Å", "log10_prefactor": 15.1}, {"step": "Ni(CH3N(CH3)CH2C(CH3)O)* → Ni* + CH3N(CH3)CH2C(CH3)O*", "rev-vdW-DF2": [0.37, 0.68, 3.7, 4.9, 5.8], "r²SCAN+rVV10": [0.16, 0.35, 7.2, 7.8, 8.2], "optB88-vdW": [0.4, 0.71, 3.4, 4.7, 5.6], "RPBE": [1.12, 1.53, -5.4, -2.6, -0.6], "bonds_at_the_saddle": "Ni–O 2.56 Å", "log10_prefactor": 10.9}, {"step": "CH3N(CH3)CH2C(CH3)O* → CH3N(CH3)CH2C(CH3)O(g)", "times": "2", "rev-vdW-DF2": [1.6, 1.6, 3.7, 6.5, 8.5], "r²SCAN+rVV10": [2.11, 2.11, -1.7, 2.1, 4.8], "optB88-vdW": [1.68, 1.68, 2.9, 5.9, 7.9], "RPBE": [-0.38, 0.0, 13.0, 13.1, 13.1], "log10_prefactor": 20.6}, {"step": "2 H* → H2*, with no saddle by assumption", "note": "Many starts of H2* fell apart as they relaxed on the learned potential PET-MAD, so the simulation lets it split and rejoin with no saddle, beside any path that has one. DFT didn't test that.", "reaction_energy_eV": {"rev-vdW-DF2": 0.82, "r²SCAN+rVV10": 0.85, "optB88-vdW": 0.79, "RPBE": 0.76}}, {"step": "H2* → H2(g)", "rev-vdW-DF2": [0.26, 0.26, 11.8, 12.2, 12.4], "r²SCAN+rVV10": [0.35, 0.35, 10.9, 11.4, 11.7], "optB88-vdW": [0.2, 0.2, 12.5, 12.7, 12.9], "RPBE": [0.0, 0.0, 13.0, 13.1, 13.1], "log10_prefactor": 14.4}, {"step": "Ni* → Ni(s)", "reaction_energy_eV": {"rev-vdW-DF2": -1.17, "r²SCAN+rVV10": -1.26, "optB88-vdW": -1.11, "RPBE": -1.05}}]}]}, "competing_reactions": {"fastest_steps_of_each_reactant_and_ligand": {"Ni(dmap)2*": [{"step": "Ni(dmap)2* → Ni(CH3N(CH3)CH2C(CH3)O)(dmap)* + H*", "values": "as above"}, {"step": "Ni(dmap)2* → Ni(CH3N(CH2)CH2CH(CH3)O)(dmap)* + H*", "rev-vdW-DF2": [-0.37, 0.81, 5.6, 6.8, 7.7], "r²SCAN+rVV10": [0.89, 4.8, 6.2, 7.2], "optB88-vdW": [-0.21, 0.92, 4.5, 5.9, 6.9], "RPBE": [0.2, 1.14, 2.1, 4.0, 5.3], "bonds_at_the_saddle": "C–H 1.53 Å", "log10_prefactor": 14.0}, {"step": "Ni(dmap)2* + H* → Ni(dmap)* + Hdmap*", "note": "Its top is the highest of several saddles.", "rev-vdW-DF2": [0.39, 0.95, 4.1, 5.8, 7.0], "r²SCAN+rVV10": [0.66, 1.14, 2.0, 4.1, 5.5], "optB88-vdW": [0.41, 0.99, 3.7, 5.4, 6.7], "RPBE": [-0.14, 1.03, 3.2, 5.0, 6.3], "bonds_at_the_saddle": "Ni–O 1.96 Å, O–H 1.44 Å", "log10_prefactor": 14.1}, {"step": "Ni(dmap)2* → Ni(dmap)2(g)", "rev-vdW-DF2": [2.28, 2.28, -6.0, -1.9, 1.1], "r²SCAN+rVV10": [2.98, 2.98, -13.4, -7.9, -4.1], "optB88-vdW": [2.53, 2.53, -8.7, -4.0, -0.8], "RPBE": [-0.22, 0.0, 13.0, 13.1, 13.1], "log10_prefactor": 18.2}], "HCOOH*": [{"step": "HCOOH* → HCOO* + H*", "rev-vdW-DF2": [-0.71, 0.37, 10.8, 11.2, 11.5], "r²SCAN+rVV10": [-1.0, 0.38, 10.8, 11.2, 11.5], "optB88-vdW": [-0.73, 0.38, 10.8, 11.2, 11.5], "RPBE": [-0.52, 0.45, 9.9, 10.5, 10.9], "bonds_at_the_saddle": "O–H 1.48 Å", "log10_prefactor": 14.5}, {"step": "HCOOH* → HCOOH(g)", "rev-vdW-DF2": [0.67, 0.67, 9.7, 10.8, 11.5], "r²SCAN+rVV10": [0.84, 0.84, 7.8, 9.3, 10.2], "optB88-vdW": [0.71, 0.71, 9.2, 10.4, 11.2], "RPBE": [0.05, 0.05, 13.0, 13.1, 13.1], "log10_prefactor": 16.6}, {"step": "dmap* + HCOOH* → Hdmap* + HCOO*", "note": "Its lowest proposed path had no saddle. Any further barrier is the height of a pose on that path over the lowest one.", "rev-vdW-DF2": [0.13, 8.4, 9.2, 9.8], "r²SCAN+rVV10": [0.24, 0.25, 10.2, 10.7, 11.0], "optB88-vdW": [0.08, 8.4, 9.2, 9.8], "RPBE": [-0.08, 0.67, 5.7, 7.0, 7.9], "log10_prefactor": 12.9}], "dmap*": [{"step": "dmap* + HCOOH* → Hdmap* + HCOO*", "values": "as above"}, {"step": "dmap* → CH3N(CH3)CH2C(CH3)O* + H*", "rev-vdW-DF2": [0.16, 0.87, 5.5, 6.9, 7.9], "r²SCAN+rVV10": [0.29, 1.0, 4.2, 5.8, 7.0], "optB88-vdW": [0.25, 0.97, 4.5, 6.1, 7.2], "RPBE": [0.39, 1.01, 4.1, 5.7, 6.8], "bonds_at_the_saddle": "C–H 1.50 Å", "log10_prefactor": 14.6}, {"step": "dmap* → CH3N(CH2)CH2CH(CH3)O* + H*", "rev-vdW-DF2": [0.04, 0.88, 5.1, 6.4, 7.4], "r²SCAN+rVV10": [0.11, 0.9, 4.9, 6.3, 7.3], "optB88-vdW": [0.13, 0.99, 3.9, 5.5, 6.6], "RPBE": [0.28, 1.08, 2.9, 4.6, 5.9], "bonds_at_the_saddle": "C–H 1.53 Å", "log10_prefactor": 14.2}]}, "the_precursor_alone": {"about": "One dose and purge of the precursor on the clean face at 400 °C, in rev-vdW-DF2's simulation.", "gases_given_off_less_taken_up_per_nm2": {"CH3N(CH3)CH2C(CH3)O(g)": 92, "H2(g)": 63, "Ni(dmap)2(g)": -48, "HCN(g)": 3.1, "CO(g)": 2.8, "CO2(g)": 0.14, "C2H2(g)": 0.03}, "left_on_each_nm2": {"C2*": 4.7, "C*": 0.093}, "one_of_its_routes": "Ni(dmap)2(g) → Ni(s) + 2 CH3N(CH3)CH2C(CH3)O(g) + H2(g)", "steps": [{"step": "Ni(dmap)2(g) → Ni(dmap)2*", "values": "as above"}, {"step": "Ni(dmap)2* → Ni(CH3N(CH3)CH2C(CH3)O)(dmap)* + H*", "values": "as above"}, {"step": "Ni(CH3N(CH3)CH2C(CH3)O)(dmap)* → Ni(dmap)* + CH3N(CH3)CH2C(CH3)O*", "values": "as above"}, {"step": "Ni(dmap)* → Ni(CH3N(CH3)CH2C(CH3)O)* + H*", "values": "as above"}, {"step": "Ni(CH3N(CH3)CH2C(CH3)O)* → Ni* + CH3N(CH3)CH2C(CH3)O*", "values": "as above"}, {"step": "CH3N(CH3)CH2C(CH3)O* → CH3N(CH3)CH2C(CH3)O(g)", "times": "2", "values": "as above"}, {"step": "2 H* → H2*, with no saddle by assumption", "values": "as above"}, {"step": "H2* → H2(g)", "values": "as above"}, {"step": "Ni* → Ni(s)", "values": "as above"}]}, "by_thermodynamics": {"about": "Each reactant's most favourable overall reaction by itself or with the film, whatever its rate, among the calculated solids and this network's gases, by rev-vdW-DF2's free energy at 300 °C.", "Ni(dmap)2": {"reaction": "Ni(dmap)2(g) → Ni(s) + 3 C(s) + CO2(g) + N2(g) + 6 CH4(g)", "electronic energy, and free energy at 200, 300 and 400 °C with each gas at 1 bar, in eV": {"rev-vdW-DF2": [-3.19, -8.85, -9.89, -10.92], "r²SCAN+rVV10": [-3.03, -8.68, -9.73, -10.75], "optB88-vdW": [-3.25, -8.9, -9.94, -10.97], "RPBE": [-5.11, -10.76, -11.8, -12.83]}, "agreement": "The functionals agree on the sign at 300 °C, where they differ by up to 2.07 eV, or 20% of its mean size."}, "HCOOH": {"reaction": "HCOOH(g) → 3/4 CO2(g) + 1/4 CH4(g) + 1/2 H2O(g)", "electronic energy, and free energy at 200, 300 and 400 °C with each gas at 1 bar, in eV": {"rev-vdW-DF2": [-0.48, -0.78, -0.84, -0.9], "r²SCAN+rVV10": [-0.51, -0.81, -0.87, -0.93], "optB88-vdW": [-0.5, -0.8, -0.86, -0.92], "RPBE": [-0.62, -0.92, -0.98, -1.04]}, "agreement": "The functionals agree on the sign at 300 °C, where they differ by up to 0.14 eV, or 16% of its mean size."}}, "decomposition_in_the_gas": {"method": "Single points in Gaussian bases in our DFT code, on PBE0-D3(BJ) structures, for the single steps that a search with the learned potential OrbMol-v2 found likeliest. Saddles have transition-state theory's rates, and bonds that break without one a ceiling, from rejoining at every collision. The rates are for 10 Pa of the vapour in 100 Pa of N2, and are forward ones alone, so less is lost where the products rejoin. Surfaces, chains and routes of several steps aren't counted, and can be far faster. Against 5 measured rates of silanes' and aluminium alkyls' eliminations at high pressure, the rates were off by a mean factor of 18.1 in ωB97M-V, 19.8 in PBE0-D3(BJ) and 86.0 in r²SCAN-D4. As free-energy barriers, in ωB97M-V, 8 differences between them of over 0.2 eV (0.68 on average) were 29% off, and 100% had the right sign. So ωB97M-V missed our pass mark (tenfold, with differences under 50% off and 85% right in sign). No transition metal's rate was checked, nor the slowing at low pressure. These rates aren't in the simulation.", "Ni(dmap)2": {"fastest_at_400_°C": "Ni(dmap)2 → NiH(dmap) + CH3N(CH3)CH2C(CH3)O", "doubts": ["Some of these results are doubtful; see the notes after them."], "log10 of the calculated channels' forward rate per second at 200, 300 and 400 °C": {"ωB97M-V": [-4.7, -1.4, 0.9], "PBE0-D3(BJ)": [-3.3, -0.3, 1.9], "r²SCAN-D4": [-3.3, 0.2, 2.5], "ωB97M(2)": [-8.7, -3.2, 0.1], "CCSD(T)": [-6.8, -1.6, 0.8]}, "notes_on_the_results": {"doubts": ["The total lacks Ni(dmap)2 → Ni(dmap)(CH3) + CH3N(CH3)CH2CHO, which has no rate but may be faster.", "The fastest channel, Ni(dmap)2 → NiH(dmap) + CH3N(CH3)CH2C(CH3)O, needs a change of spin, so its real rate may be lower by many powers of ten.", "ωB97M-V's energy of Ni(dmap)2 → NiH(dmap) + CH3N(CH3)CH2C(CH3)O is 44 kJ/mol below CCSD(T)'s 293 (both electronic), so the main value is unsure.", "The energy of Ni(dmap)2 → NiH(dmap) + CH3N(CH3)CH2C(CH3)O by ωB97M(2) lies 49 kJ/mol outside the other functionals' 243 to 262 (all electronic). Either side may be wrong."]}}, "HCOOH": {"fastest_at_400_°C": "HCOOH → H2O + CO", "log10 of the calculated channels' forward rate per second at 200, 300 and 400 °C": {"ωB97M-V": [-18.4, -13.1, -9.4], "PBE0-D3(BJ)": [-18.0, -12.8, -9.1], "r²SCAN-D4": [-16.7, -11.7, -8.2], "ωB97M(2)": [-18.3, -13.0, -9.3], "CCSD(T)": [-18.4, -13.1, -9.3]}}}}, "simulated_growth": {"about": "Simulated every 25 °C. Growth is the metal's atoms a nm² in the last cycle, and counts from 0.15. It's unlimited, as in chemical vapour deposition, if it's over 30 or if a dose of the precursor by itself still deposits over a quarter as much after 200 to 1,900 s of it, on the shared steps, which lack any traps or routes that this cycle's add. That deposit may then still be changing, by tenfold or more. What one reactant deposits otherwise is named at about that share, and etching is a net loss of the metal. Such rates assume an endless supply of gas. Self-limited growth needn't be saturated, since the cycle may clear the residues that stop a reactant by itself. A window is where growth is self-limited, the metal's share of the deposit is within 9 at.% of the film's, the precursor doesn't go on depositing with its residues, and no foreign solid is named. One is named only if it's favoured at the end of every dose (in unlimited growth, of the precursor's), among the elements and the incomplete set of compounds, nearly all binary, that were calculated. The face also has to hold over one atom a nm² of each of its foreign elements, even if only in whole ligands, so a solid may be favoured within a window too. Of several, the one that gains most for each of its atoms is named, though another may be more stable. All four functionals put every checked deposition from a halide, a carbonyl or RuO4 too far uphill, by about half of its enthalpy's mean size, so a lack of growth, or etching, may be false even where they agree.", "doubt": "With no Hubbard U, rev-vdW-DF2 forms NiO from its elements with a static energy of -1.50 eV, 40% less in size than r²SCAN+rVV10's -2.51, so it may miss an oxide. The precursor's carbon has no sink in the model's main runs, so any that stays shuts the face, and limits the growth by assumption. A lack of deposition by the precursor alone, or a window's upper end, is therefore no sign that it's stable. In the other limit, if its carbon can also become graphite with no barrier, which may be too easy, the precursor alone first goes on depositing at 150 °C in rev-vdW-DF2. Only bare C atoms and chains become graphite, so any other fragments can jam the face, and delay that by over 100 K. Whether rev-vdW-DF2 has a window rests on which adsorbates are assumed to crowd each other.", "rev-vdW-DF2": {"outcomes": {"50 to 150 °C": "no growth of Ni, with solid C favoured", "175 to 200 °C": "no growth of Ni, with solid C favoured; the precursor by itself deposits more if its residues can form Ni3C (which is unstable to its elements at 300 °C, and so stands for an impure film)", "225 to 250 °C": "self-limited growth, with solid C favoured; the precursor by itself deposits more if its residues can form Ni3C (which is unstable to its elements at 300 °C, and so stands for an impure film)", "275 to 300 °C": "self-limited growth, with solid C favoured", "325 °C": "self-limited growth", "350 to 575 °C": "unlimited growth, with solid C favoured", "600 to 650 °C": "unlimited growth, with solid C favoured; the precursor by itself deposits more if its residues can form Ni3C (which is unstable to its elements at 300 °C, and so stands for an impure film)"}, "°C": [100, 150, 200, 250, 300, 350, 400], "Ni in a cycle": [0, 0, 0.14, 1.3, 19, 39, 61], "Ni from the precursor alone, with no sink for its carbon": [0, 0, 0, 0.0098, 0.024, 0.048, 0.12], "the same if its residues can form solids": [0, 0, 0.37, 0.51, 0.67, 0.75, 0.88], "Ni from the precursor alone, if its residues can form solids, and its carbon graphite, with no barrier": [0, 0.19, 0.34, 0.46, 0.6, 0.7, 0.84], "earlier_cycles_that_did_grow_where_the_last_doesn't,_if_ten_or_more": {"75 °C": 16}, "C left in broken ligands by its first dose": [11, 11, 11, 9.6, 7.8, 8.6, 9.5], "at_200_°C_where_the_cycles_give_no_growth": {"left_on_each_nm2": {"O*": 4.8, "CHC*": 4.1, "C2H2*": 0.4, "C2*": 0.22}, "most_limiting_step": "HCOOH* → HCOO* + H*, in the dose and purge of HCOOH. Its barrier on the bare face is 0.37 eV. Made ten times faster both ways, it raises the growth a few cycles later from 0.14 to 0.5, the most of 18 tried that pile up no residue. Over the last 20 of 200 more cycles the mean growth is 0.58 with that haste, and 0.14 without."}}, "r²SCAN+rVV10": {"outcomes": {"50 to 175 °C": "no growth of Ni, with solid C favoured", "200 to 425 °C": "self-limited growth, with solid C favoured", "450 to 650 °C": "self-limited growth"}, "°C": [100, 150, 200, 250, 300, 350, 400], "Ni in a cycle": [0, 0, 0.25, 1.2, 1.9, 2.5, 3.5], "Ni from the precursor alone, with no sink for its carbon": [0, 0, 0, 0, 0, 0, 0], "Ni from the precursor alone, if its residues can form solids, and its carbon graphite, with no barrier": [0.021, 0.028, 1.9, 11, 120, 1100, 7400], "still_changing_in_the_last_cycle": "175 °C", "C left in broken ligands by its first dose": [11, 12, 11, 9.3, 9.0, 9.1, 9.5], "at_175_°C_where_the_cycles_give_no_growth": {"left_on_each_nm2": {"O*": 4.7, "CH3N(C)CH2CCH*": 1.4, "CHC*": 1.4, "C2H2*": 0.99}, "most_limiting_step": "CO* → CO(g), in the dose and purge of HCOOH. Its barrier on the bare face is 2.03 eV. Made ten times faster both ways, it raises the growth a few cycles later from 0.045 to 0.12, the most of 5 tried that pile up no residue. Over the last 20 of 200 more cycles the mean growth is 0.13 with that haste, and 0.074 without."}}, "optB88-vdW": {"outcomes": {"50 to 150 °C": "no growth of Ni, with solid C favoured", "175 to 250 °C": "self-limited growth, with solid C favoured; the precursor by itself deposits more if its residues can form Ni3C (which is unstable to its elements at 300 °C, and so stands for an impure film)", "275 °C": "self-limited growth, with solid C favoured", "300 °C": "self-limited growth", "325 to 650 °C": "unlimited growth, with solid C favoured"}, "°C": [100, 150, 200, 250, 300, 350, 400], "Ni in a cycle": [0.018, 0.0075, 0.89, 4.3, 26, 50, 81], "Ni from the precursor alone, with no sink for its carbon": [0.024, 0, 0.021, 0.27, 0.66, 3.6, 12], "the same if its residues can form solids": [0.024, 0, 0.84, 2.0, 3.5, 4.1, 4.4], "Ni from the precursor alone, if its residues can form solids, and its carbon graphite, with no barrier": [0.024, 0.25, 0.8, 1.8, 2.9, 3.6, 4.0], "still_changing_in_the_last_cycle": "100 and 150 to 175 °C", "earlier_cycles_that_did_grow_where_the_last_doesn't,_if_ten_or_more": {"100 °C": 22, "125 °C": 14, "150 °C": 35}, "C left in broken ligands by its first dose": [11, 11, 11, 10, 7.4, 8.9, 9.4], "at_150_°C_where_the_cycles_give_no_growth": {"left_on_each_nm2": {"O*": 4.8, "CH3N(C)CH2CCH*": 2.1, "CO*": 1.1, "CHC*": 0.63}, "most_limiting_step": "None was confirmed. Making CO* → CO(g) ten times faster both ways raises the growth a few cycles later from 0.0064 to 0.73, the most of 37 tried that pile up no residue, but that gain fades. Over the last 20 of 200 more cycles the mean growth is 0.006 with that haste, and 0.0023 without. No other step was followed so long."}}, "RPBE": {"outcomes": {"50 to 650 °C": "no growth of Ni"}, "°C": [100, 150, 200, 250, 300, 350, 400], "Ni in a cycle": [0, 0, 0, 0, 0, 0, 0], "Ni from the precursor alone, with no sink for its carbon": [0, 0, 0, 0, 0, 0, 0], "Ni from the precursor alone, if its residues can form solids, and its carbon graphite, with no barrier": [0, 0, 0, 0, 0, 0, 0], "C left in broken ligands by its first dose": [0, 0, 0, 0, 0, 0, 0], "at_400_°C_where_the_cycles_give_no_growth": {"left_on_each_nm2": {"O*": 4.1}, "most_limiting_step": "The face is still slowly filling with O, of which the doses remove less than they bring."}}, "rev-vdW-DF2, if every adsorbate crowds every other": {"50 to 175 °C": "no growth of Ni, with solid C favoured", "200 °C": "no growth of Ni, with solid C favoured; the precursor by itself deposits more if its residues can form Ni3C (which is unstable to its elements at 300 °C, and so stands for an impure film)", "225 to 300 °C": "self-limited growth, with solid C favoured; the precursor by itself deposits more if its residues can form Ni3C (which is unstable to its elements at 300 °C, and so stands for an impure film)", "325 to 650 °C": "unlimited growth, with solid C favoured; the precursor by itself deposits more if its residues can form Ni3C (which is unstable to its elements at 300 °C, and so stands for an impure film)"}}, "one_simulated_cycle": {"about": "Cycle 3 of rev-vdW-DF2's simulation at 325 °C, on each nm². Only the largest amounts are given.", "doses": [{"dose": "Ni(dmap)2", "gases_given_off_less_taken_up": {"CH3N(CH3)CH2C(CH3)O(g)": 54, "H2(g)": 44, "Ni(dmap)2(g)": -29, "HCN(g)": 3.3, "CO(g)": 3.2, "C2H2(g)": 0.59, "CO2(g)": 0.47}, "left_after_its_purge": {"C2*": 3.8, "O*": 2.0, "CHC*": 0.55, "C*": 0.064}}, {"dose": "HCOOH", "gases_given_off_less_taken_up": {"HCOOH(g)": -340000, "H2(g)": 340000, "CO2(g)": 340000, "CO(g)": 680, "H2O(g)": 660, "C2H4(g)": 0.27}, "left_after_its_purge": {"O*": 3.0, "CO*": 0.29}}]}, "simulated_window_up_to_400_°C": {"rev-vdW-DF2": "325 °C", "r²SCAN+rVV10": "none", "optB88-vdW": "300 °C", "RPBE": "none", "agreement": "The functionals disagree on whether there is one.", "rev-vdW-DF2, if every adsorbate crowds every other": "none", "what the precursor's own deposition leaves of each window if its carbon can also become graphite with no barrier": {"rev-vdW-DF2": "325 °C", "optB88-vdW": "300 °C"}, "caveat": "Within rev-vdW-DF2's window, a long dose of the precursor by itself favours solid C. It might go on decomposing on that solid, which the model can't show, so a real window may end far lower.", "solids_within_a_cycle": "At 325 °C rev-vdW-DF2 favours solid C after Ni(dmap)2, by 0.97 eV an atom. The model keeps such atoms on top, for another dose to remove, so a real film may be less pure, or that solid.", "self-limited growth, without the window's other conditions": {"rev-vdW-DF2": "225 to 325 °C", "r²SCAN+rVV10": "200 to 400 °C", "optB88-vdW": "175 to 300 °C", "RPBE": "none"}}}